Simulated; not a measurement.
{"formula": "TaPdP2", "space_group": "Pnma", "property": "electric field gradients and quadrupole couplings", "method": {"name": "r²SCAN", "program": "dft", "known_error": "In our tests on 74 crystals, 83 quadrupole couplings of various elements lay typically 10% from the measured ones, and within 25% four times in five, though small ones can be far off."}, "notes": ["The gradients are for atoms at rest. Vzz is the tensor's principal value of largest size. A coupling is the size of eQVzz/h, for the isotope's tabulated quadrupole moment Q (Stone, IAEA, INDC(NDS)-0833, 2021). A site's number counts its element's sites in the structure's order.", "Spin–orbit coupling is left out, which can move the gradients at and beside Ta. In our tests it moved some heavy elements' by next to nothing, and Bi's in Bi₂Se₃ by over half."], "caution": "Some of these results are doubtful; see the notes after them.", "structure": {"cell": {"a": 5.674, "b": 3.371, "c": 12.512}, "sites": [["Ta", "4c", 0.0255, 0.25, 0.169], ["Pd", "4c", 0.0391, 0.25, 0.4093], ["P", "4c", 0.1477, 0.25, 0.7009], ["P", "4c", 0.1629, 0.25, 0.9649]], "relaxed_in": "r²SCAN", "starting_structure": "a guess, made by putting other elements into another crystal's structure, and relaxing or resizing it with learned potentials"}, "values": {"sites": {"Ta": {"Vzz_1e21_V_per_m2": 5.39, "asymmetry": 0.59, "Vzz_axis": "at 49° to its shortest bond (to P)", "isotope": "181Ta", "quadrupole_coupling_size_MHz": 413, "highest_NQR_line_MHz": 85.3}, "Pd": {"Vzz_1e21_V_per_m2": null}, "P1": {"Vzz_1e21_V_per_m2": 3.98, "asymmetry": 0.26}, "P2": {"Vzz_1e21_V_per_m2": 5.04, "asymmetry": 0.92}}}, "ground_state": {"method": "r²SCAN", "program": "dft", "energy_above_hull_meV_per_atom": 51, "magnetic_order": "none"}, "notes_on_the_results": {"notes": ["In 10²¹ V/m², Vzz comes out as −1.39 (asymmetry 0.12) at Pd. That isn't given as a value, since it's what is left of large parts that cancel, on which our codes have disagreed.", "By Löwdin's projections, Ta's d orbitals hold 4.17 electrons, and dxy + dx²−y² − (dxz + dyz)/2 − dz² is +0.02, with z along the axis of Vzz. These counts move charge from anions to cations, so they compare only between sites with like neighbours, and to about 0.03 electron. A positive imbalance makes Vzz more positive, but uneven p orbitals, which aren't counted, often outweigh it.", "At P1 and P2, a coarser mesh of k-points may change the gradient by up to a quarter, or by 0.04 × 10²¹ V/m² where it is small.", "Where the asymmetry is near 1, Vzz's sign and axis say little."]}, "run_times": {"this_property": ["r²SCAN single point with electric field gradients, 2 runs (16 atoms): 10 s (378 k-points) and 18 s (792 k-points) on 16 vCPUs (AMD EPYC).", "r²SCAN single point (16 atoms, 378 k-points): 14 s on 16 vCPUs (AMD EPYC).", "Together these used 11 vCPU-minutes."]}}